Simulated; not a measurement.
{"formula": "Nb2O5", "space_group": "P2_12_12_1", "property": "dielectric response", "method": {"name": "r²SCAN perturbation theory, at 0 K", "program": "dft", "known_error": "In our tests against measurements, in r²SCAN, electronic permittivities under 5, in transition metals' compounds, were typically 10% off (4 crystals), and static ones from 20 to 40 were 16% off (20, mostly measured at room temperature)."}, "notes": ["The indices and the reflectance, at normal incidence, hold well below the gap and above the vibrations, and the polarisability is by Clausius and Mossotti's relation. A single permittivity is a mean over directions, and the single index and the reflectance follow from the mean electronic permittivity. The principal indices are listed lowest first, and the birefringence is their spread.", "Tensors have x along a and y in the plane of a and b, and a Born tensor is that of the atom at its site's listed position, with a row for each direction of the field. An element's sites are numbered in the structure's order.", "The listed frequencies are harmonic, at Γ and transverse, with each degenerate set given once. Stability away from Γ wasn't calculated.", "The static permittivity is for a cell that keeps its shape, so it leaves out any part from a piezoelectric strain.", "The remaining notes are on the crystal's structure and ground state.", "In a wide-gap oxide of Ti, V, Nb, Ta, Mo or W, the gap in r²SCAN is typically 0 to 15% below the measured edge of absorption, by our tests."], "caution": "Some of these results are doubtful; see the notes after them.", "values": {"static_permittivity": 25.3, "electronic_permittivity": 4.55, "ionic_permittivity": 20.7, "refractive_index": 2.13, "principal_refractive_indices": [2.051, 2.163, 2.182], "birefringence": 0.131, "reflectance_below_the_gap": 0.131, "electronic_polarisability_Å3_per_formula_unit": 13.2, "static_permittivity_tensor": [[28.5, 0, 0], [0, 25.2, 0], [0, 0, 22.0]], "electronic_permittivity_tensor": [[4.68, 0, 0], [0, 4.21, 0], [0, 0, 4.76]], "born_charges_e": [{"site": "Nb1", "mean": 5.95, "tensor": [[5.01, 0.13, 0.29], [0.69, 6.14, 2.79], [-0.11, 0.32, 6.7]]}, {"site": "Nb2", "mean": 7.11, "tensor": [[8.49, -0.96, 0.47], [1.06, 5.64, 0.37], [-1.68, 1.36, 7.21]]}, {"site": "O1", "mean": -2.68, "tensor": [[-1.52, 0.21, 1.42], [0.63, -1.33, -1.47], [1.8, -0.46, -5.2]]}, {"site": "O2", "mean": -2.65, "tensor": [[-3.94, -2.3, 1.07], [-1.73, -2.49, 0.57], [0.89, 0.86, -1.54]]}, {"site": "O3", "mean": -2.41, "tensor": [[-3.9, 0.85, -1.87], [1.19, -1.28, 0.91], [-1.78, 0.78, -2.04]]}, {"site": "O4", "mean": -2.51, "tensor": [[-2.65, 0.9, -1.92], [1.03, -1.99, 0.98], [-2.1, 0.83, -2.89]]}, {"site": "O5", "mean": -2.81, "tensor": [[-1.48, -0.22, -0.7], [0.26, -4.7, -0.84], [-0.75, -0.81, -2.25]]}], "infrared_active_frequencies_cm-1": [90, 94, 103, 104, 105, 137, 142, 146, 170, 173, 180, 184, 185, 205, 210, 220, 226, 229, 233, 237, 255, 274, 275, 286, 296, 298, 304, 307, 336, 338, 364, 371, 375, 391, 391, 415, 440, 452, 458, 468, 472, 476, 493, 543, 552, 570, 595, 602, 623, 625, 635, 686, 692, 731, 826, 865, 913, 914, 926, 932], "permittivity_that_each_adds": [0.03, 0.0, 0.04, 0.0, 0.06, 0.24, 2.78, 3.44, 0.22, 0.0, 0.64, 0.04, 1.85, 0.72, 0.01, 0.01, 0.01, 1.48, 0.79, 0.0, 1.35, 0.03, 0.06, 0.02, 0.13, 0.03, 0.0, 0.0, 0.16, 0.92, 0.13, 0.38, 0.23, 0.05, 0.04, 0.07, 0.02, 0.13, 0.91, 0.03, 0.72, 0.0, 0.07, 1.29, 0.51, 0.0, 0.02, 0.15, 0.0, 0.25, 0.06, 0.18, 0.06, 0.23, 0.01, 0.01, 0.0, 0.05, 0.0, 0.0], "other_optical_frequencies_cm-1": [49, 73, 103, 129, 165, 180, 194, 221, 252, 287, 293, 363, 378, 434, 474, 492, 547, 591, 648, 715, 905], "highest_polar_longitudinal_frequency_cm-1": 968}, "measured": ["Measured on Nb2O5 (H, P2/m): highest zone-centre phonon 995 cm⁻¹ (298 K).", "Measured on Nb2O5 (B, C2/c): refractive index 2.64 (at 632.8 nm).", "Measured on Nb2O5 (amorphous): static permittivity 41.4 (ac value).", "Measured on Nb2O5 (amorphous): static permittivity 40."], "structure": {"cell": {"a": 5.068, "b": 7.406, "c": 10.91}, "sites": [["Nb", "4a", 0.0796, 0.052, 0.2429], ["Nb", "4a", 0.1646, 0.5891, 0.9549], ["O", "4a", 0.0141, -0.0144, 0.4144], ["O", "4a", 0.0583, 0.3087, 0.5464], ["O", "4a", 0.1034, 0.0108, 0.6849], ["O", "4a", 0.1373, 0.6142, 0.3907], ["O", "4a", 0.1161, 0.3027, 0.2927]], "relaxed_in": "r²SCAN", "starting_structure": "a calculated one from the Materials Project"}, "ground_state": {"method": "r²SCAN", "program": "dft", "energy_above_hull_meV_per_atom": 66, "magnetic_order": "none"}, "notes_on_the_results": {"notes": ["The k-mesh may be coarse for the vibrations. It wasn't refined further, since a small error in their forces would change the static permittivity by under 4%.", "Of the 20.7 that the ions add to the mean permittivity, 3.44 comes from the vibration at 146 cm⁻¹ (kinetic energy 66% Nb and 34% O), 2.78 from that at 142 cm⁻¹ (67% Nb and 33% O) and 1.85 from that at 185 cm⁻¹ (58% Nb and 42% O). The lowest vibration that adds 0.1 or more is at 137 cm⁻¹ (76% Nb and 24% O), and adds 0.24. The polar vibrations' mean frequency, weighted by what each adds and taken over inverse squares, is 199 cm⁻¹.", "The lowest optical vibration's kinetic energy is 75% Nb and 25% O, and the highest one's 97% O.", "The remaining notes are on the crystal's structure and ground state.", "The crystal's relaxation moved far from the starting structure.", "The crystal lies 66 meV per atom above another structure of this formula, a measured one (COD 1528678) in space group C2/c."]}, "run_times": {"this_property": ["r²SCAN DFPT Γ-point phonons, permittivity and Born charges with their ground state (28 atoms, 45 k-points, further k-points of its own for the field's response): 99 s on 16 vCPUs (AMD EPYC)."]}}